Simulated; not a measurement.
{"formula": "K4Nb2S11", "space_group": "Pca2_1", "property": "relaxed structure and ground state", "method": {"name": "HSEsol", "program": "dft", "in_general": "The crystal is relaxed with density functional theory in a plane-wave PAW code, using HSEsol, a hybrid of PBEsol with a quarter of exact exchange at short range, with spin. DFT starts from a learned potential's guess (PET-MAD or PET-OMat) where that lies near the starting structure, and from the starting structure too where the guess goes far. A few collinear magnetic orders are tried wherever a moment survives, and the relaxation keeps the starting symmetry unless such an order lowers it. All this is at 0 K, for perfectly ordered crystals, without zero-point energy, spin–orbit coupling, a Hubbard U or long-range dispersion forces. Here r²SCAN relaxes each crystal first and searches its magnetic orders. HSEsol then relaxes it again on a coarser k-mesh, and its energy is corrected to the usual mesh by the change that r²SCAN shows between the two. In HSE06, where we tested it, that leaves an error of about 2 meV per atom in an insulator, and up to 20 in a metal. Where both functionals give a crystal no moments and a gap of over 0.15 eV, and r²SCAN shows that the coarser mesh displaces its structure, that is corrected in the same way.", "caveats": ["HSEsol keeps HSE06's screening length, which HSE06's authors chose partly by its agreement with 13 solids' measured band gaps, and this crystal may have been among them."]}, "structure": {"cell": {"a": 13.153, "b": 7.422, "c": 17.889}, "sites": [["K", "4a", 0.0385, 0.2126, 0], ["K", "4a", 0.0871, 0.1842, 0.2977], ["K", "4a", 0.2132, 0.7995, 0.1501], ["K", "4a", 0.2259, 0.6591, 0.8972], ["Nb", "4a", 0.0603, 0.2584, 0.7436], ["Nb", "4a", 0.1198, 0.2013, 0.5579], ["S", "4a", 0.019, 0.4659, 0.6409], ["S", "4a", 0.0193, 0.0246, 0.6495], ["S", "4a", 0.0461, 0.7579, 1.0027], ["S", "4a", 0.0643, 0.3985, 0.453], ["S", "4a", 0.0847, 0.7465, 0.3068], ["S", "4a", 0.0989, 0.5772, 0.7281], ["S", "4a", 0.1596, 0.0145, 0.7978], ["S", "4a", 0.1796, 0.2572, 0.8509], ["S", "4a", 0.1879, 0.9737, 0.4949], ["S", "4a", 0.2381, 0.4071, 0.0762], ["S", "4a", 0.2409, 0.2292, 0.6627]], "relaxed_in": "HSEsol", "starting_structure": "a measured one from the Crystallography Open Database", "before_relaxation": {"space_group": "Pca2_1", "cell": {"a": 13.107, "b": 7.471, "c": 17.966}, "sites": [["K", "4a", 0.0452, 0.2098, 0], ["K", "4a", 0.0868, 0.179, 0.2975], ["K", "4a", 0.2196, 0.805, 0.1467], ["K", "4a", 0.2297, 0.6535, 0.8939], ["Nb", "4a", 0.0589, 0.259, 0.7413], ["Nb", "4a", 0.1165, 0.2082, 0.5527], ["S", "4a", 0.0139, 0.4718, 0.6401], ["S", "4a", 0.019, 0.0261, 0.6455], ["S", "4a", 0.0513, 0.7569, 0.9962], ["S", "4a", 0.0571, 0.4064, 0.4484], ["S", "4a", 0.084, 0.744, 0.3036], ["S", "4a", 0.0963, 0.5806, 0.7279], ["S", "4a", 0.1587, 0.0143, 0.7973], ["S", "4a", 0.179, 0.2597, 0.8488], ["S", "4a", 0.1853, 0.9848, 0.4884], ["S", "4a", 0.2408, 0.4174, 0.0695], ["S", "4a", 0.2427, 0.2385, 0.656]]}}, "values": {"volume_Å3_per_atom": 25.68, "density_g_per_cm3": 2.64, "formation_energy_eV_per_atom": -1.028, "band_gap_eV": 2.25, "least_direct_gap_eV": 2.25, "magnetic_order": "none"}, "measured": ["Measured at 293 K: a = 13.107 Å, b = 7.471 Å and c = 17.966 Å (European Journal of Solid State and Inorganic Chemistry 33, 527, 1996; COD 4030817). The relaxed volume is 0.7% smaller. In the measured cell, the relaxed fractional coordinates put every atom within 0.12 Å of its measured place."], "notes_on_the_results": {"notes": ["Relaxed K₄Nb₂S₁₁: space group Pca2_1, 68 atoms in the primitive cell, 25.68 Å³ per atom, 2.64 g/cm³", "Neighbours: K1 has 8 S at 3.27 to 3.83 Å [3 more S at 4.01 to 4.11 Å]. K2 has 8 S at 3.22 to 3.56 Å [4 more S at 4.07 to 4.18 Å]. K3 has 10 S at 3.22 to 3.89 Å [2 more S at 4.28 to 4.31 Å]. K4 has 8 S at 3.04 to 3.71 Å [1 more S at 3.97 Å]. Nb1 and Nb2 have 7 S (6 at 2.22 to 2.49 and 1 at 2.79 to 2.80 Å) [distorted NbS₇ pentagonal bipyramid]. S1 and S11 have 1 S at 2.05 Å, 2 Nb (1 at 2.46 to 2.47 and 1 at 2.79 to 2.80 Å) and 2 K at 3.25 to 3.64 Å. S2 has 2 Nb at 2.48 Å (88° apart) and 4 K (3 at 3.29 to 3.37 and 1 at 3.89 Å). S3, S4, S6 and S8 have 1 S at 2.05 to 2.06 Å, 1 Nb at 2.42 to 2.49 Å (S–S–Nb 63 to 67°) and 3 K at 3.11 to 3.51 Å. S5 has 1 Nb at 2.22 Å and 4 K (3 at 3.04 to 3.30 and 1 at 3.83 Å). S7 has 1 S at 2.05 Å, 1 Nb at 2.43 Å (S–S–Nb 66°) and 4 K (1 at 3.30, 1 at 3.51 and 2 at 3.56 Å). S9 has 1 Nb at 2.22 Å and 3 K (1 at 3.13, 1 at 3.28 and 1 at 3.33 Å). S10 has 1 S at 2.05 Å, 1 Nb at 2.44 Å (S–S–Nb 66°) and 3 K (1 at 3.22, 1 at 3.29 and 1 at 3.71 Å). The shortest Nb–Nb distance is 3.44 Å and K–Nb 3.85 Å.", "Formation energy: −1.028 eV per atom, from bcc K (space group Im-3m), bcc Nb (space group Im-3m) and orthorhombic S₈ (space group Fddd).", "Magnetism: no moments.", "r²SCAN had relaxed the crystal to 26.47 Å³ per atom.", "Band gap (HSEsol): 2.25 eV, direct, at the zone-boundary point k = (0, 0.5, 0). On this structure r²SCAN's gap is 1.66 eV, and direct. Here k is in the reciprocal axes of the conventional cell."]}, "run_times": {"this_calculation": ["The learned potential PET-MAD, first guess at the structure, which DFT may not use (68 atoms): 13 s on 4 vCPUs (Intel Xeon).", "r²SCAN single point, 3 runs (68 atoms): from 65 s (30 k-points) to 1.8 min (6 k-points, spin-polarised) on 16 vCPUs, summing to 4.3 min.", "r²SCAN single point (68 atoms, 4 k-points): 27 s on 4 vCPUs (AMD EPYC).", "r²SCAN relaxation (68 atoms, 6 k-points, 8 steps): 77 s on 16 vCPUs (Intel Xeon).", "HSEsol relaxation (68 atoms, 4 k-points, 6 steps): 24 min on 32 vCPUs (AMD EPYC).", "r²SCAN single point with band energies, 3 runs (68 atoms, 6 k-points): from 37 s (bands at 13 k-points) to 56 s (bands at 24 k-points) on 16 vCPUs (AMD EPYC), summing to 2.5 min.", "HSEsol single point (68 atoms, 4 k-points): 5.5 min on 32 vCPUs (AMD EPYC).", "Together these used 18 vCPU-hours."]}}